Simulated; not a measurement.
{"formula": "Co3InSn5", "space_group": "P6/mmm", "property": "magnetic ground state among collinear orders", "method": {"name": "r²SCAN", "program": "dft", "known_error": "On metals of V to Ni other than oxides and halides in our tests, it told rightly whether a magnet has a net moment or is an antiferromagnet in 82 of 96, made strong magnets' net moments 14% too large on average, and gave moments to 13 of 22 that have no magnetic order. Its competing phases and elements may have used any of our builds. Put on one zero, their energies agreed within 0.13 meV per atom in nine of ten, but about one magnetic run in fifty ended in another state."}, "notes": ["The moments are spins alone, and a site's is that within a sphere whose radius is about 0.4 of its atom's shortest bond.", "The values with spin–orbit coupling rest on a further run, with no atom moved and the spins started along c. All the others leave it out.", "Moments that are too large can reverse the polarisation's sign, as they do in iron.", "r²SCAN puts the magnetic metals Cr, Fe and Co too low in energy beside many of their compounds, so one that has been made can seem unstable, most of all where that element is among its competing phases. r²SCAN puts grey tin, the reference for Sn, about 0.1 eV per atom too far below white tin, the metal (against the real difference in Mehl et al., arXiv:2010.07168). So a metal's formation energy can be about 0.1 eV too high for each Sn atom, as our fit to measured intermetallics also finds, with a wide scatter. That changes its energy above the hull only where elemental Sn is a competing phase.", "In our tests r²SCAN made most magnetic metals' net moments too large, a few by over half. A weak moment can be several times too large, and even a large one may not be real."], "caution": "Some of these results are doubtful; see the notes after them.", "values": {"magnetic_order": "ferrimagnetic", "kind_of_order_is_decided_in_this_method": true, "net_moment_μB_per_formula_unit": 1.28, "magnetisation_T": 0.081, "site_moments_μB": {"Co": [1.22, -1.1]}, "spin_polarisation_at_fermi_level_percent": -4, "with_spin_orbit": {"sizes_of_spin_moments_μB": {"Co": {"from": 1.06, "to": 1.24}}, "net_spin_moment_μB_per_formula_unit": 1.43}, "without_it_on_the_same_k_points": {"sizes_of_spin_moments_μB": {"Co": {"from": 1.07, "to": 1.24}}, "net_spin_moment_μB_per_formula_unit": 1.41}, "list_of_orders": [{"order": "the ground state's order (spins opposed in 2/3 of the Co–Co pairs at 2.62 Å, 2/3 at 4.54 Å and none at 7.78 Å)", "energy_meV_per_magnetic_atom": -16.9}, {"order": "parallel spins", "energy_meV_per_magnetic_atom": 0}, {"order": "spins opposed in none of the Co–Co pairs at 2.62 Å, none at 4.54 Å and all at 7.78 Å", "energy_meV_per_magnetic_atom": 2.3}, {"order": "spins opposed in 2/3 of the Co–Co pairs at 2.62 Å, 2/3 at 4.54 Å and all at 7.78 Å", "energy_meV_per_magnetic_atom": 3.7}]}, "structure": {"cell": {"a": 5.244, "c": 7.778}, "sites": [["Co", "3f", 0.5, 0, 0], ["In", "1b", 0, 0, 0.5], ["Sn", "1a", 0, 0, 0], ["Sn", "4h", "1/3", "2/3", 0.282]], "relaxed_in": "r²SCAN", "starting_structure": "a calculated one from the Open Quantum Materials Database"}, "ground_state": {"method": "r²SCAN", "program": "dft", "energy_above_hull_meV_per_atom": 147}, "notes_on_the_results": {"notes": ["By their coarse meshes of k-points, the list's energies can be several meV off.", "The polarisation is averaged over about 0.1 eV, and is negative since it favours the minority spin.", "Spins are opposed in 2/3 of the Co–Co pairs at 2.62 Å.", "This is the lowest state found from 12 collinear starts. The list's distances and energies, per Co, are from rougher runs with fewer k-points, on one structure close to the final one. With the two compared states relaxed and with the full k-points, this state lies 10.1 meV per Co below parallel spins. The list leaves out further states, from +20 up.", "In its magnetic order, a distortion strains the crystal by up to 2.0% and shifts atoms by up to 0.03 Å, which is averaged out in the structure that is given."]}}